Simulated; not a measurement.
{"material": "amorphous B₀.₈Al₀.₂O₁.₅ on monolayer WS₂", "family": "amorphous insulators on monolayer channels", "design": {"channel": "WS2", "host": "B", "guest": "Al", "share": 0.2, "nitrogen": 0}, "what": "one periodic stack of amorphous B₀.₈Al₀.₂O₁.₅ and monolayer WS₂, with two interfaces", "formula": "Al11W12B45H8O88S24", "method": "A stack is periodic, with one perfect trigonal prismatic sheet of 12 formula units between the two faces of a film of the insulator. The film was melted and quenched alone by the learned potential PET-MAD, with every mass set to 25 u, and four hydrogens on each face, which extra anions balance (two H₂O in an oxide). Restraints kept it within 21 Å, the anions apart, and each hydrogen on an anion near its face. That potential, with D3's dispersion, laid the sheet on the film and set the stack's height. Then r²SCAN+rVV10 relaxed its atoms for up to about eight steps at Γ, and r²SCAN at one other k-point lined up the sheet and the film's middle by the potentials at their atoms. The insulator's edges are medians over 6 cells of the glass alone, which PET-MAD quenched and r²SCAN relaxed. They are from PBE0 with 1/ε∞ of exact exchange, in one snapshot of PET-MAD's zero-point and 300 K vibrations. The sheet is cut from the 2H crystal, as r²SCAN+rVV10 relaxes that. Its edges are the free sheet's in HSE06, each moved as spin–orbit coupling moves r²SCAN's. The code is our DFT code, but for the crystal, the spin–orbit shifts and the glass's ε∞, which are VASP's. VASP is version 6.6.1, in our patched build r9 for the channel, and its unpatched build for the permittivity. Stacks and cells of the glass are tested by their structures, with limits of our own, and those that fail are left out of the means. A stack fails if its film flew apart in the melt, if its film is polarised, if it holds a molecule of N₂, or if it partly crystallised. A cell of the glass fails for either of the last two reasons, and also counts as partly crystallised if neighbouring cations' bond-order vectors q₆ overlap by over 0.5 on average. One with a bond between two anions is also run in r²SCAN on 2×2×2 k-points, and fails unless it has a gap of at least 0.5 eV there. Any that fail several tests are counted under only one. The method's own check against measurements was made without these tests. A film counts as polarised if its ions' formal charges, such as −2 for O, add up to a dipole of over 15 e Å, or if its potential varies by over 1 eV with depth. That potential is r²SCAN's at the atoms, less the bulk glass's, averaged over each of six layers 3 Å deep, and without the part that the two surfaces share in the median of this design's films. In 3 of the 6 cells of the glass that count, the relaxation stopped with a force of over 0.1 eV/Å left. The largest is 0.39 eV/Å.", "check_against_measurements": {"summary": "This method failed its check, against 20 barriers for holes by photoemission on MoS₂ and WS₂ of one or more layers. A change of insulator was 1.31 eV off (root mean square), where 0.5 was allowed and predicting no change gives 1.28. The values were 1.0 eV off, and the worst, one each of TiO₂ and ZnO, 2.5 eV. Three changes of channel on silica were 0.95 eV off, against 0.57. Six conduction edges by internal photoemission were from 0.4 eV too low to 1.4 eV too high. These figures are from before hydrogen was tethered to the anions in the melt. The channel's gap, which the barrier for electrons subtracts, is unchecked, as are the density, the permittivity and the bonds.", "properties": {}}, "caveats": ["A stack has a gap if r²SCAN gives it over 0.3 eV at its one k-point. The others are averaged in, and the mean is unsound if they are the majority.", "By our own rule, a cell is partly crystallised if its cations' strongest Bragg peak is over half a perfect crystal's. Glassy ones have 0.15 to 0.4 of it, and some lie between.", "The hybrid's gaps of these glasses can miss those of real films by about 2 eV either way. Silica's is 9.9 eV against a measured 8.9 (Afanas'ev and Stesmans, 2000).", "The quick quench leaves defects in some films, such as molecules of water, or silicon with under four anions."], "caution": "Some of these results are doubtful; see the notes after them.", "this_stack": {"electron_barrier_ev": 3.136, "hole_barrier_ev": 4.091, "r2scan_gap_at_one_k_point_ev": 2.484}, "mean_of_all_stacks": {"electron_barrier_ev": 2.943, "hole_barrier_ev": 4.284, "percent_with_a_gap": 100.0}, "stacks_in_the_mean": "5 of 16", "partly_crystallised": false, "strongest_bragg_peak_of_the_cations": 0.131, "closest_pair_across_without_hydrogen": {"atoms": "S–O", "angstrom": 3.0}, "hydrogens_on_no_anion": 0, "oxygens_with_two_or_more_hydrogens": 1, "quench_ps": 15.0, "structure_from_learned_potential": {"lattice_angstrom": [[10.97, 0.0, 0.0], [-5.485, 9.5, 0.0], [0.0, 0.0, 27.95]], "sites_fractional": [["W", 0.1621, 0.6609, 0.0499], ["S", 0.8294, 0.3271, 0.9938], ["S", 0.8286, 0.3272, 0.1055], ["W", 0.3293, 0.9939, 0.0497], ["S", 0.9951, 0.6605, 0.9938], ["S", 0.9951, 0.6605, 0.1059], ["W", 0.162, 0.1611, 0.0501], ["S", 0.8287, 0.8271, 0.994], ["S", 0.8278, 0.8266, 0.1055], ["W", 0.3291, 0.4945, 0.05], ["S", 0.9953, 0.1602, 0.9939], ["S", 0.9955, 0.1609, 0.1061], ["W", 0.4953, 0.8266, 0.05], ["S", 0.1622, 0.4941, 0.9939], ["S", 0.1623, 0.4945, 0.1059], ["W", 0.4955, 0.3279, 0.0497], ["S", 0.1623, 0.9942, 0.9941], ["S", 0.163, 0.9944, 0.1057], ["W", 0.6617, 0.6604, 0.0498], ["S", 0.329, 0.3277, 0.994], ["S", 0.3297, 0.3281, 0.1059], ["W", 0.8289, 0.9938, 0.0502], ["S", 0.4958, 0.6605, 0.9938], ["S", 0.4958, 0.6609, 0.106], ["W", 0.663, 0.1603, 0.0494], ["S", 0.3291, 0.8274, 0.9938], ["S", 0.3292, 0.8283, 0.1059], ["W", 0.8293, 0.494, 0.0498], ["S", 0.496, 0.1612, 0.9937], ["S", 0.4968, 0.1621, 0.1045], ["W", 0.9952, 0.8268, 0.0499], ["S", 0.662, 0.4932, 0.9944], ["S", 0.6625, 0.4943, 0.1057], ["W", 0.9958, 0.3271, 0.0499], ["S", 0.6628, 0.9924, 0.9943], ["S", 0.6613, 0.9943, 0.1058], ["O", 0.3978, 0.3132, 0.292], ["O", 0.846, 0.2692, 0.8641], ["O", 0.9653, 0.0891, 0.3316], ["B", 0.8798, 0.5123, 0.7828], ["O", 0.9052, 0.8408, 0.2164], ["O", 0.2702, 0.6842, 0.6029], ["O", 0.4983, 0.0359, 0.792], ["Al", 0.5126, 0.431, 0.2505], ["B", 0.7391, 0.6741, 0.6756], ["O", 0.4766, 0.5509, 0.2231], ["B", 0.3129, 0.3788, 0.4096], ["O", 0.1018, 0.5717, 0.5427], ["O", 0.5732, 0.9432, 0.2681], ["B", 0.7249, 0.6126, 0.7651], ["O", 0.1678, 0.1315, 0.5714], ["O", 0.3899, 0.9675, 0.372], ["B", 0.1755, 0.2104, 0.4714], ["Al", 0.8941, 0.1436, 0.8368], ["B", 0.8592, 0.4019, 0.858], ["O", 0.7873, 0.4373, 0.8879], ["B", 0.5906, 0.1724, 0.5747], ["O", 0.2913, 0.6973, 0.7402], ["O", 0.5054, 0.3023, 0.6443], ["O", 0.5493, 0.2725, 0.5634], ["O", 0.0722, 0.2223, 0.8411], ["O", 0.6292, 0.7999, 0.2194], ["O", 0.5306, 0.0829, 0.6108], ["B", 0.0229, 0.2961, 0.285], ["O", 0.8019, 0.7893, 0.6489], ["O", 0.888, 0.2611, 0.264], ["B", 0.9167, 0.9228, 0.6598], ["B", 0.3773, 0.9622, 0.8179], ["O", 0.5605, 0.3342, 0.2138], ["O", 0.2691, 0.287, 0.5063], ["O", 0.6764, 0.8496, 0.7731], ["B", 0.6082, 0.4168, 0.6695], ["B", 0.4981, 0.6796, 0.2318], ["O", 0.3935, 0.0962, 0.3029], ["O", 0.2747, 0.8139, 0.5344], ["B", 0.4724, 0.7242, 0.8557], ["O", 0.186, 0.1046, 0.3137], ["O", 0.5696, 0.75, 0.4132], ["O", 0.7802, 0.9328, 0.4772], ["O", 0.2122, 0.2485, 0.4249], ["O", 0.5092, 0.8496, 0.8776], ["B", 0.8061, 0.4108, 0.7025], ["O", 0.1386, 0.2271, 0.76], ["B", 0.4808, 0.3125, 0.5935], ["B", 0.7143, 0.9838, 0.7582], ["B", 0.7841, 0.178, 0.2305], ["O", 0.7697, 0.0508, 0.2176], ["O", 0.7095, 0.2364, 0.2152], ["O", 0.6203, 0.0894, 0.8966], ["O", 0.0418, 0.378, 0.3229], ["O", 0.3118, 0.3669, 0.8169], ["B", 0.3834, 0.8807, 0.5018], ["O", 0.7767, 0.6778, 0.7232], ["B", 0.5225, 0.0368, 0.7428], ["O", 0.3986, 0.7065, 0.252], ["B", 0.3744, 0.9753, 0.3252], ["B", 0.2176, 0.6924, 0.559], ["O", 0.3427, 0.8582, 0.2966], ["B", 0.5753, 0.2198, 0.2121], ["Al", 0.9272, 0.9064, 0.4606], ["O", 0.3836, 0.3461, 0.5811], ["O", 0.7609, 0.9991, 0.8676], ["O", 0.8421, 0.3627, 0.6644], ["B", 0.9355, 0.7024, 0.4777], ["B", 0.6567, 0.9302, 0.2347], ["B", 0.6608, 0.6084, 0.3245], ["O", 0.6013, 0.6071, 0.7832], ["O", 0.9025, 0.4803, 0.7382], ["O", 0.8095, 0.4515, 0.3103], ["O", 0.9499, 0.5902, 0.485], ["O", 0.8437, 0.0965, 0.7739], ["O", 0.2908, 0.4802, 0.3935], ["O", 0.0992, 0.2362, 0.2704], ["O", 0.2812, 0.8243, 0.8074], ["O", 0.5767, 0.4232, 0.8609], ["O", 0.883, 0.2569, 0.4933], ["Al", 0.4745, 0.4849, 0.8355], ["O", 0.69, 0.1697, 0.5459], ["B", 0.5508, 0.3687, 0.4156], ["B", 0.9763, 0.3729, 0.6633], ["O", 0.2612, 0.0572, 0.6357], ["B", 0.8087, 0.2809, 0.5274], ["O", 0.5385, 0.6056, 0.3268], ["Al", 0.4267, 0.1002, 0.6534], ["O", 0.8536, 0.7047, 0.4376], ["O", 0.8723, 0.1171, 0.4054], ["O", 0.3879, 0.9865, 0.4753], ["B", 0.3238, 0.7386, 0.7865], ["O", 0.7926, 0.5652, 0.7934], ["Al", 0.9892, 0.1565, 0.7261], ["B", 0.1528, 0.0544, 0.6126], ["O", 0.302, 0.5801, 0.6705], ["O", 0.9067, 0.6094, 0.2447], ["O", 0.04, 0.1036, 0.4809], ["O", 0.6869, 0.5594, 0.281], ["O", 0.6295, 0.0111, 0.7301], ["O", 0.4792, 0.8375, 0.4972], ["O", 0.5012, 0.6277, 0.8721], ["Al", 0.6056, 0.8734, 0.4554], ["O", 0.8575, 0.4144, 0.5433], ["O", 0.9966, 0.2792, 0.6861], ["O", 0.4485, 0.0628, 0.7111], ["B", 0.6328, 0.975, 0.8805], ["O", 0.9379, 0.4771, 0.8196], ["B", 0.8097, 0.5402, 0.278], ["B", 0.7471, 0.1228, 0.3936], ["B", 0.3293, 0.1755, 0.3028], ["B", 0.7651, 0.6065, 0.4045], ["O", 0.4916, 0.6719, 0.7228], ["O", 0.7586, 0.6337, 0.8987], ["B", 0.5803, 0.7158, 0.76], ["O", 0.965, 0.9608, 0.4007], ["O", 0.503, 0.2335, 0.4196], ["Al", 0.888, 0.1168, 0.4721], ["B", 0.2113, 0.5801, 0.6363], ["O", 0.6912, 0.4688, 0.4173], ["B", 0.175, 0.2716, 0.8058], ["Al", 0.4688, 0.6013, 0.3833], ["O", 0.0166, 0.9703, 0.6256], ["O", 0.7472, 0.205, 0.3593], ["B", 0.4341, 0.8345, 0.2724], ["Al", 0.4707, 0.0625, 0.4227], ["B", 0.7039, 0.5, 0.8812], ["O", 0.7599, 0.6542, 0.3599], ["B", 0.9738, 0.5288, 0.5241], ["O", 0.4614, 0.4276, 0.4094], ["Al", 0.8657, 0.3376, 0.3223], ["B", 0.3597, 0.6485, 0.711], ["O", 0.635, 0.0433, 0.424], ["O", 0.4031, 0.6944, 0.8113], ["B", 0.9397, 0.0503, 0.3783], ["O", 0.6716, 0.3915, 0.7072], ["O", 0.6417, 0.547, 0.6549], ["O", 0.469, 0.0835, 0.2057], ["O", 0.3593, 0.0275, 0.8568], ["O", 0.0725, 0.4832, 0.6363], ["B", 0.0884, 0.1413, 0.3052], ["O", 0.9891, 0.826, 0.5002], ["B", 0.2707, 0.2523, 0.5531], ["O", 0.9177, 0.993, 0.6991], ["H", 0.8088, 0.8214, 0.2133], ["H", 0.9044, 0.6896, 0.2297], ["H", 0.9519, 0.8934, 0.188], ["H", 0.3771, 0.0735, 0.2085], ["H", 0.7518, 0.2073, 0.8824], ["H", 0.2763, 0.9654, 0.8748], ["H", 0.5286, 0.0812, 0.8913], ["H", 0.6914, 0.6661, 0.8959]]}, "structure_after_r2scan": {"lattice_angstrom": [[10.97, 0.0, 0.0], [-5.485, 9.5, 0.0], [0.0, 0.0, 27.95]], "sites_fractional": [["W", 0.1373, 0.6644, 0.0492], ["S", 0.8045, 0.3309, 0.993], ["S", 0.8039, 0.331, 0.1051], ["W", 0.3042, 0.9976, 0.0487], ["S", 0.9711, 0.6644, 0.9929], ["S", 0.9702, 0.664, 0.1053], ["W", 0.1375, 0.1647, 0.0488], ["S", 0.8036, 0.8318, 0.993], ["S", 0.8037, 0.8309, 0.1052], ["W", 0.3038, 0.4974, 0.0491], ["S", 0.97, 0.1642, 0.9929], ["S", 0.9716, 0.165, 0.1054], ["W", 0.4703, 0.8303, 0.0495], ["S", 0.1373, 0.4979, 0.993], ["S", 0.1375, 0.4978, 0.1054], ["W", 0.4705, 0.3315, 0.0484], ["S", 0.137, 0.9974, 0.9927], ["S", 0.1375, 0.9979, 0.105], ["W", 0.6371, 0.6644, 0.0491], ["S", 0.3035, 0.3313, 0.9925], ["S", 0.3044, 0.3308, 0.1051], ["W", 0.8043, 0.9979, 0.0496], ["S", 0.4703, 0.6643, 0.9931], ["S", 0.4701, 0.6634, 0.1054], ["W", 0.6377, 0.1643, 0.0488], ["S", 0.3045, 0.8306, 0.9929], ["S", 0.3039, 0.8314, 0.1054], ["W", 0.804, 0.4978, 0.049], ["S", 0.4711, 0.164, 0.9923], ["S", 0.471, 0.1659, 0.1038], ["W", 0.9703, 0.8307, 0.0489], ["S", 0.6372, 0.498, 0.9929], ["S", 0.6369, 0.4974, 0.1052], ["W", 0.9709, 0.3312, 0.0492], ["S", 0.6375, 0.9959, 0.9938], ["S", 0.6369, 0.9978, 0.1055], ["O", 0.3914, 0.2937, 0.2935], ["O", 0.8835, 0.3032, 0.8644], ["O", 0.9614, 0.0763, 0.3333], ["B", 0.9041, 0.5444, 0.781], ["O", 0.8838, 0.8134, 0.2187], ["O", 0.2857, 0.6919, 0.5881], ["O", 0.514, 0.056, 0.8009], ["Al", 0.5013, 0.4067, 0.2499], ["B", 0.7449, 0.6938, 0.6756], ["O", 0.4613, 0.5236, 0.2229], ["B", 0.304, 0.3613, 0.4111], ["O", 0.0654, 0.5542, 0.5515], ["O", 0.5551, 0.9144, 0.2675], ["B", 0.7437, 0.6393, 0.7652], ["O", 0.1657, 0.117, 0.5772], ["O", 0.3907, 0.9482, 0.368], ["B", 0.1669, 0.192, 0.4743], ["Al", 0.9287, 0.1755, 0.8363], ["B", 0.8895, 0.4327, 0.8562], ["O", 0.8171, 0.4667, 0.886], ["B", 0.5841, 0.1474, 0.581], ["O", 0.3319, 0.7287, 0.7365], ["O", 0.5266, 0.3158, 0.645], ["O", 0.5271, 0.2325, 0.5666], ["O", 0.1064, 0.2542, 0.8391], ["O", 0.6117, 0.7725, 0.2185], ["O", 0.5482, 0.081, 0.623], ["B", 0.0157, 0.2759, 0.2834], ["O", 0.8014, 0.8125, 0.6504], ["O", 0.8796, 0.2375, 0.2626], ["B", 0.927, 0.937, 0.6612], ["B", 0.3965, 0.9657, 0.8258], ["O", 0.5442, 0.3056, 0.2139], ["O", 0.2613, 0.266, 0.5093], ["O", 0.7156, 0.8819, 0.7728], ["B", 0.6294, 0.437, 0.6679], ["B", 0.4809, 0.6519, 0.2309], ["O", 0.3816, 0.0727, 0.2999], ["O", 0.2341, 0.7646, 0.5142], ["B", 0.5174, 0.7566, 0.8537], ["O", 0.1787, 0.0857, 0.315], ["O", 0.5618, 0.7288, 0.4139], ["O", 0.7711, 0.9144, 0.4771], ["O", 0.2035, 0.233, 0.4279], ["O", 0.5465, 0.8773, 0.8758], ["B", 0.8393, 0.4472, 0.7002], ["O", 0.166, 0.2378, 0.7584], ["B", 0.4788, 0.2967, 0.5956], ["B", 0.7437, 0.0135, 0.761], ["B", 0.7704, 0.1513, 0.231], ["O", 0.7546, 0.0235, 0.2184], ["O", 0.6939, 0.2098, 0.2182], ["O", 0.6518, 0.1176, 0.8965], ["O", 0.0365, 0.3629, 0.3198], ["O", 0.3434, 0.393, 0.8122], ["B", 0.3631, 0.8552, 0.4932], ["O", 0.7905, 0.6958, 0.7219], ["B", 0.5435, 0.0653, 0.752], ["O", 0.3796, 0.6778, 0.2503], ["B", 0.3646, 0.9522, 0.3217], ["B", 0.1969, 0.6724, 0.5505], ["O", 0.3237, 0.832, 0.2937], ["B", 0.5596, 0.1915, 0.2124], ["Al", 0.9177, 0.8875, 0.4612], ["O", 0.3834, 0.3324, 0.5824], ["O", 0.7953, 0.0321, 0.8669], ["O", 0.883, 0.4012, 0.6635], ["B", 0.9163, 0.6801, 0.4794], ["B", 0.6398, 0.9026, 0.2344], ["B", 0.6507, 0.589, 0.3234], ["O", 0.6234, 0.6345, 0.7852], ["O", 0.933, 0.522, 0.7359], ["O", 0.7961, 0.4286, 0.3094], ["O", 0.9133, 0.5599, 0.4897], ["O", 0.876, 0.1299, 0.7739], ["O", 0.2821, 0.463, 0.395], ["O", 0.0918, 0.2144, 0.2699], ["O", 0.3146, 0.827, 0.8107], ["O", 0.6032, 0.448, 0.8616], ["O", 0.8679, 0.2337, 0.4963], ["Al", 0.5024, 0.5071, 0.8345], ["O", 0.6745, 0.1369, 0.5496], ["B", 0.5434, 0.3514, 0.4136], ["B", 0.0188, 0.416, 0.6665], ["O", 0.2885, 0.0725, 0.6393], ["B", 0.7895, 0.2509, 0.5305], ["O", 0.5293, 0.5881, 0.3265], ["Al", 0.4497, 0.1185, 0.6621], ["O", 0.8459, 0.6884, 0.4368], ["O", 0.8698, 0.1039, 0.407], ["O", 0.3756, 0.969, 0.4699], ["B", 0.3691, 0.7662, 0.7821], ["O", 0.8149, 0.5929, 0.7929], ["Al", 0.0161, 0.1849, 0.7253], ["B", 0.1678, 0.049, 0.6192], ["O", 0.3677, 0.6547, 0.6601], ["O", 0.8947, 0.587, 0.2436], ["O", 0.0313, 0.0853, 0.4836], ["O", 0.6754, 0.5383, 0.2803], ["O", 0.6503, 0.0418, 0.7383], ["O", 0.4676, 0.8229, 0.4945], ["O", 0.518, 0.6464, 0.8712], ["Al", 0.5976, 0.8561, 0.4546], ["O", 0.829, 0.3822, 0.5468], ["O", 0.0375, 0.3218, 0.6898], ["O", 0.4688, 0.0939, 0.7212], ["B", 0.6674, 0.0073, 0.88], ["O", 0.9625, 0.5033, 0.8166], ["B", 0.7978, 0.5183, 0.277], ["B", 0.7445, 0.1073, 0.3931], ["B", 0.3212, 0.155, 0.3025], ["B", 0.7576, 0.5904, 0.4034], ["O", 0.5355, 0.7111, 0.72], ["O", 0.79, 0.6628, 0.8967], ["B", 0.5944, 0.7485, 0.7657], ["O", 0.9616, 0.947, 0.4021], ["O", 0.4973, 0.2161, 0.4152], ["Al", 0.8795, 0.0987, 0.4735], ["B", 0.2544, 0.6232, 0.6311], ["O", 0.683, 0.453, 0.4164], ["B", 0.2063, 0.2942, 0.803], ["Al", 0.4602, 0.5818, 0.3831], ["O", 0.0403, 0.9515, 0.6365], ["O", 0.7452, 0.1864, 0.3577], ["B", 0.4152, 0.8059, 0.2704], ["Al", 0.4665, 0.0463, 0.4185], ["B", 0.7325, 0.5278, 0.8803], ["O", 0.7515, 0.6363, 0.3587], ["B", 0.9411, 0.5033, 0.5291], ["O", 0.4522, 0.4087, 0.409], ["Al", 0.8592, 0.3195, 0.3196], ["B", 0.4108, 0.6955, 0.7048], ["O", 0.6304, 0.0266, 0.4226], ["O", 0.4776, 0.7444, 0.8018], ["B", 0.9376, 0.0376, 0.3798], ["O", 0.7009, 0.4164, 0.7039], ["O", 0.6529, 0.5648, 0.6541], ["O", 0.4559, 0.0555, 0.2039], ["O", 0.366, 0.013, 0.8666], ["O", 0.1205, 0.5316, 0.6435], ["B", 0.0825, 0.1239, 0.3058], ["O", 0.972, 0.8037, 0.5021], ["B", 0.2675, 0.2353, 0.5564], ["O", 0.9325, 0.0294, 0.6936], ["H", 0.7866, 0.791, 0.214], ["H", 0.8912, 0.6674, 0.2291], ["H", 0.9338, 0.8725, 0.1918], ["H", 0.3637, 0.0455, 0.2043], ["H", 0.7947, 0.2458, 0.8839], ["H", 0.288, 0.9414, 0.8845], ["H", 0.557, 0.1035, 0.897], ["H", 0.7233, 0.6959, 0.8963]]}, "definitions": "The barrier for holes is the channel's valence edge less the insulator's, and that for electrons is the insulator's conduction edge less the channel's. By our own rule, the glass's valence edge passes over one filled level for every 20 anions, which in oxides usually puts it 0.2 to 0.7 eV under the highest, and with nitrogen can put it further. Its conduction edge passes over up to as many empty levels that are spread over fewer than ten atoms.", "notes_on_the_results": {"caveats": ["The barriers rest on the dipoles of the film's faces, which the potential and the assumed amount of hydrogen set, and the standard errors leave that out. The potential feels no long-range field, and nothing keeps a film unpolarised. So a stack's barriers are for the film's middle, between faces whose own can differ by up to 1 eV in the stacks that count. An insulator that is grown on a sheet may meet it quite differently, and its screening of the sheet's gap isn't included."]}, "run_times": ["r²SCAN and HSE06 on the channel in our DFT code, 2 runs (3 to 12 atoms): 22 to 28 s each on 16 vCPUs (AMD EPYC, Intel Xeon).", "melt, quench and vibrations of the glass with PET-MAD, 6 runs (125 atoms): 2,141 to 2,921 s each on 4 vCPUs (AMD EPYC).", "r²SCAN relaxation of the glass in our DFT code, 6 runs (125 atoms): 354 to 1,582 s each on 16 vCPUs (AMD EPYC, Intel Xeon).", "levels of the glass in our DFT code, once with HSE06 and twice with dielectric-dependent PBE0, 6 runs (125 atoms): 179 to 398 s each on 16 vCPUs (AMD EPYC, Intel Xeon).", "melt and quench of the film with PET-MAD, 16 runs (152 atoms): 2,791 to 3,656 s each on 4 vCPUs (AMD EPYC).", "relaxation of the sheet on the film with PET-MAD and D3, 16 runs (188 atoms): 478 to 703 s each on 4 vCPUs (AMD EPYC).", "r²SCAN+rVV10 relaxation of the stack in our DFT code, 16 runs (188 atoms): 52 to 246 s each on 16 vCPUs (AMD EPYC, Intel Xeon)."]}